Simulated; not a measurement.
{"formula": "Sc4IrCu2Al", "space_group": "R-3m", "property": "surface energy and work function", "of": {"face": "(0 1 -1 2)", "termination": "Cu, with Sc at 0.84 Å beneath it as cut"}, "method": {"name": "r²SCAN on a slab", "program": "dft", "known_error": "In our r²SCAN tests, work functions were 0.2 eV too low on average and up to 0.7 (37 faces of 16 crystals), and five elements' mean surface energies within 21% of measurement; compounds' are untested."}, "notes": ["The surface stress is rough: in our test on one face of a metal, it went from 0.8 to 1.9 N/m with the mesh and the thickness.", "The cut parts a slightly buckled plane of atoms, and a face that ends in the whole plane can have very different values.", "The cut breaks 21.5 Sc–Cu (2.73 to 2.95 Å), 16.1 Sc–Sc (3.15 to 3.46 Å), 5.4 Cu–Al (3.16 Å), 5.4 Sc–Al (2.88 Å) and 5.4 Sc–Ir (2.80 Å) bonds per nm², for the two new faces together.", "The slab is bare and stoichiometric. A learned potential (PET-OMat) chose its cut and starting positions, from which r²SCAN relaxed it. A reconstruction may have been missed, and no other thickness was tried.", "The values leave out spin–orbit coupling."], "values": {"surface_energy_J_per_m2": 1.39, "work_function_eV": 3.05, "tensile_surface_stress_averaged_over_directions_N_per_m": 2.2, "outer_atoms_move_out_from_slab_middle_A": {"Cu": -0.38}}, "structure": {"cell": {"a": 4.619, "c": 22.794}, "sites": [["Sc", "6c", 0, 0, 0.1185], ["Sc", "6c", 0, 0, 0.3702], ["Ir", "3a", 0, 0, 0], ["Cu", "6c", 0, 0, 0.241], ["Al", "3b", 0, 0, 0.5]], "relaxed_in": "r²SCAN", "starting_structure": "a calculated one from the Alexandria database", "slab": {"atoms": 24, "thickness_A": 11.3, "surface_cell": {"a": 4.62, "b": 8.05, "gamma": 90.0}}}, "ground_state": {"method": "r²SCAN", "program": "dft", "energy_above_hull_meV_per_atom": 14, "magnetic_order": "none"}, "run_times": {"this_property": ["The learned potential PET-OMat, first guess at the structure, which DFT may not use (8 atoms): 7 s on 4 vCPUs (AMD EPYC).", "The learned potential PET-OMat, screening and relaxations of candidate slabs, 4 runs (at most 112 atoms): from 29 s (1 face) to 3.7 min (14 faces) on 16 vCPUs (AMD EPYC), summing to 5.4 min.", "r²SCAN relaxation in a fixed cell, 4 runs (cell with vacuum): from 20 s (16 atoms, 64 k-points, 5 steps) to 2.8 min (48 atoms, 24 k-points, 6 steps) on 16 vCPUs, summing to 4.8 min.", "r²SCAN single point, 5 runs: from 21 s (8 atoms, 1,512 k-points) to 1.9 min (24 atoms, 84 k-points, cell with vacuum) on 16 vCPUs, summing to 6.0 min.", "r²SCAN single point, 3 runs: from 67 s (16 atoms, 144 k-points, cell with vacuum) to 3.1 min (8 atoms, 1,428 k-points) on 4 vCPUs (Intel Xeon), summing to 5.8 min.", "Together these used 4.7 vCPU-hours.", "These runs were for 4 cuts of its faces together."]}}